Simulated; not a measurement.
{"formula": "Ge(TeO3)2", "space_group": "P2_1/c", "property": "large polarons", "method": {"name": "r²SCAN, by Fröhlich's model and Feynman's solution of it, from the band masses, the Born charges and the vibrations at Γ", "program": "dft", "known_error": "In our tests on six simple semiconductors and halides, the electrons' coupling lay within 20% of the value that follows from measurements in five (listed by Devreese, arXiv:cond-mat/0004497) and was half of it in CuCl (whose measured phonon we took from memory), and holes, edges of d or f bands and compounds of Pb, Bi or Po weren't tested."}, "notes": ["Spin–orbit coupling is left out. Where an edge is made of the levels of Te, other than s levels, it can change that carrier's mass severalfold, and the other values change with the mass.", "Masses are in electron masses, at the polar phonons' energy from each band edge, and α is the Fröhlich coupling. The model leaves out short-range forces, which can trap a carrier whatever its α.", "Here k is in the reciprocal vectors of the cell that is given.", "The remaining notes are on the crystal's structure and ground state.", "The gap in r²SCAN is typically 20 to 30% too narrow, by our tests."], "values": {"electron_frohlich_coupling": 3.4, "electron_polaron_binding_meV": 215, "electron_polaron_mass_m_e": 4.6, "hole_frohlich_coupling": 4.15, "hole_polaron_binding_meV": 269, "hole_polaron_mass_m_e": null, "mean_longitudinal_polar_phonon_meV": 62}, "structure": {"cell": {"a": 5.249, "b": 7.129, "c": 8.955, "beta": 124.51}, "sites": [["Ge", "2a", 0, 0, 0], ["Te", "4e", 0.3, 0.1565, 0.7804], ["O", "4e", 0.1867, 0.0877, 0.2383], ["O", "4e", 0.2742, 0.7076, 0.588], ["O", "4e", 0.2882, 0.1477, 0.9887]], "relaxed_in": "r²SCAN", "starting_structure": "a measured one from the Crystallography Open Database"}, "ground_state": {"method": "r²SCAN", "program": "dft", "energy_above_hull_meV_per_atom": 0, "magnetic_order": "none"}, "notes_on_the_results": {"notes": ["ε∞ is 3.66 and ε₀ is 8.29, and 1/ε∞ − 1/ε₀, as a mean over directions, is 0.152. The longitudinal polar modes that screen most lie between 28 and 98 meV. One mean stands for them only roughly.", "Electrons, at a point near k = (0.21, 0.03, −0.04): the conductivity mass is 1.7, and α uses ⟨√m⟩² = 2.0. Summed over the polar modes, α is 3.40, and with a mean phonon of 60 meV the length √(ħ/2mω) is 5.7 Å. The polaron is bound by 215 meV, and its mass is 4.6. With the band's anisotropy, the coupling adds to the polaron's mass, to first order, as α = 4.59 would in a round band. By direction and band, the masses run from about 0.64 to 8.5 or more, so one mass stands for them only roughly. So heavy a carrier, with so short a length, may really be a small polaron, which this model doesn't describe. The band is no ellipsoid, and by a rough estimate its warping could change the polaron's mass by a tenth to a fifth. Another valley at the zone-boundary point k = (0.5, 0, 0), 0.06 eV further from the gap, is left out.", "Holes, at a point near k = (0, 0.33, 0): the conductivity mass is 2.9, and α uses ⟨√m⟩² = 3.0. Summed over the polar modes, α is 4.15, and with a mean phonon of 61 meV the length √(ħ/2mω) is 4.6 Å. The polaron is bound by 269 meV, and its mass is 9.7. With the band's anisotropy, the coupling adds to the polaron's mass, to first order, as α = 5.08 would in a round band. By direction and band, the masses run from about 1.5 to 15 or more, so one mass stands for them only roughly. So heavy a carrier, with so short a length, may really be a small polaron, which this model doesn't describe. The band is no ellipsoid, and by a rough estimate its warping could change the polaron's mass by over a fifth. So the polaron's mass counts as no value.", "Each band within 0.12 eV of an edge is calculated out to 0.4 Å⁻¹ from it, and interpolated smoothly between the calculated directions. The conductivity mass is from the carriers' mean squared speed in those bands, by Boltzmann's weights. Their kT is set to two fifths of the phonons' energy, so that a parabolic band's current would be carried at that energy.", "For the coupling and the range of masses, a band is taken as a parabola in each direction, which understates α and the polaron's mass where it flattens further out. Where it doesn't reach the phonons' energy, the parabola is fitted where it comes nearest to that, and is rough. In the coupling, a split-off band counts by its Boltzmann factor at 300 K, or is left out if it's over 0.04 eV away and flat in some direction. A polaron's mass is the conductivity mass times the factor that Feynman's whole solution gives for the ellipsoid that best fits its band."]}, "run_times": {"this_property": ["r²SCAN DFPT Γ-point phonons, permittivity and Born charges with their ground state (18 atoms, 36 k-points, 36-point k-mesh for the density and further k-points of its own for the field's response): 38 s on 16 vCPUs (AMD EPYC).", "r²SCAN single point with band energies, 2 runs (18 atoms, 36 k-points): 17 s (bands at 197 k-points) and 29 s (bands at 393 k-points) on 16 vCPUs (AMD EPYC).", "r²SCAN single point with band energies, 6 runs (18 atoms, 36 k-points): from 8 s (bands at 1 k-point) to 3.8 min (bands at 393 k-points) on 4 vCPUs, summing to 4.6 min.", "Together these used 41 vCPU-minutes."]}}